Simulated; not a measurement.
{"material": "bilayer GaSiTe", "family": "van der Waals bilayers", "design": {"layer": "GaSiTe"}, "joint": "bilayer GaSiTe", "method": "Two layers in vacuum, at 0 K, with their atoms and lattice relaxed in r²SCAN+rVV10 (PAW, 500 eV, and 700 eV for the lattice). They are also pressed up to 1.2 Å closer and relaxed again, and the lower minimum is kept. Stiffnesses are those between the layers' centres of mass, with each plane of atoms free to move as a whole, and that for shear is the mean of two directions. The parted layers keep the joint's lattice. Where a crystal has two unlike gaps that alternate, only one is calculated. Band gaps are found on a k-mesh, where any spin–orbit shift is r²SCAN's, and any shift to HSE06 is interpolated from a mesh that may be coarser. Energies and forces have no spin–orbit coupling or dipole correction. No other stacking, magnetic order or charge-density wave is sought.", "check_against_measurements": {"summary": "Against the shear modes of few-layer graphene, hBN and 18 stacks of chalcogenides, measured by Raman scattering or pump and probe, the mean shear stiffness was 38% off in a change between two of them, and it met the check's bar only without Bi₂Te₃ (Zhao et al., 2014), which had been set aside beforehand. It was too low in every case, and by 26 to 62% in the tellurides, among them MnBi₂Te₄ (Bartram et al., 2022), the only magnet or ternary, and one crystal's softer direction was threefold off (Froehlicher et al., 2017). Against breathing modes the normal stiffness was too low in 17 of 20 crystals, and most of its error is from Bi₂Te₃ and MnBi₂Te₄, whose measurements others contradict. The gap was 0.15 Å wider on average than 26 bulk crystals' (Crystallography Open Database), or 0.08 Å without the four whose outermost atoms are pnictogens. The work of separation missed its bar, and at 0.19 J/m² off in a change did no better than predicting none.", "properties": {"shear stiffness": {"bar": "met", "least_change_taken_as_resolved": "40%"}, "normal stiffness": {"bar": "missed, with an error in a change of 76% on all 20 crystals, against a bar of 28%, and 104% for predicting no change", "least_change_taken_as_resolved": "80%"}, "gap between the layers": {"bar": "missed, with an error in a change of 0.33 Å, against a bar of 0.15, and 0.64 for predicting no change", "least_change_taken_as_resolved": "0.35 Å"}}, "failed": {"work of separation": "an error in a change of 0.19 J/m², against a bar of 0.10 and 0.19 for predicting no change"}}, "start": "The layers began as they lie in a library's structure of the crystal, which a learned potential had relaxed. The library doesn't list that structure as measured. Their gap began at 3.75 Å. Once relaxed, they were pressed 1.2 Å closer and relaxed again, which led to the same energy, within 0.002 J/m².", "spins": "The calculation has no spin polarisation.", "k_mesh": [16, 16], "values": {"normal_stiffness_GPa_per_nm": 37.4, "breathing_mode_per_cm": 19.6, "breathing_mode_share_of_rigid_motion": 0.99, "shear_stiffness_GPa_per_nm": 13.0, "shear_modes_per_cm": [11.5, 11.5], "gap_between_outermost_nuclei_angstrom": 3.545, "nearest_atoms": "Te–Te", "nearest_distance_angstrom": 4.22, "work_of_separation_J_per_m2": 0.26, "rigid_pull_angstrom_and_J_per_m2": [[-0.362, 0.0382], [-0.182, 0.0081], [-0.002, 0.0], [0.178, 0.0055], [0.358, 0.0189], [0.538, 0.0365], [0.718, 0.0558], [0.898, 0.0751], [1.078, 0.0936]], "one_layer_as_it_lies_in_the_joint": {"method": "HSE06 plus r²SCAN's spin–orbit shift", "band_gap_eV": 1.97}, "bilayer": {"method": "HSE06 plus r²SCAN's spin–orbit shift", "band_gap_eV": 1.58}}, "structure_before_relaxing": {"lattice_angstrom": [[4.0424, 0.0, 0.0], [-2.0212, 3.5008, 0.0], [0.0, 0.0, 34.56]], "symbols": ["Ga", "Si", "Te", "Si", "Ga", "Te", "Ga", "Si", "Te", "Si", "Ga", "Te"], "positions_angstrom": [[0.0, 0.0, 8.596], [0.0, 0.0, 11.005], [2.021, 1.167, 7.305], [0.0, 2.334, 11.705], [0.0, 2.334, 14.114], [2.021, 1.167, 15.405], [2.021, 1.167, 20.446], [2.021, 1.167, 22.855], [0.0, 2.334, 19.155], [0.0, 0.0, 23.555], [0.0, 0.0, 25.964], [0.0, 2.334, 27.255]], "layer": [0, 0, 0, 0, 0, 0, 1, 1, 1, 1, 1, 1]}, "structure": {"lattice_angstrom": [[3.9813, 0.0, 0.0], [-1.9907, 3.4479, 0.0], [0.0, 0.0, 34.56]], "symbols": ["Ga", "Si", "Te", "Si", "Ga", "Te", "Ga", "Si", "Te", "Si", "Ga", "Te"], "positions_angstrom": [[0.0, 0.0, 8.715], [0.0, 0.0, 11.104], [1.991, 1.149, 7.423], [0.0, 2.299, 11.826], [0.0, 2.299, 14.215], [1.991, 1.149, 15.509], [1.991, 1.149, 20.347], [1.991, 1.149, 22.736], [0.0, 2.299, 19.053], [0.0, 0.0, 23.458], [0.0, 0.0, 25.847], [0.0, 2.299, 27.139]], "layer": [0, 0, 0, 0, 0, 0, 1, 1, 1, 1, 1, 1]}, "run_times": ["r²SCAN+rVV10 relaxation of the lattice in the DFT code, 2 runs (12 atoms): 47 to 150 s each on 16 vCPUs (AMD EPYC).", "r²SCAN+rVV10 relaxation (12 atoms): 9 s on 16 vCPUs (AMD EPYC).", "r²SCAN+rVV10 relaxation, 2 runs (6 atoms): 37 to 38 s each on 4 vCPUs (AMD EPYC).", "r²SCAN+rVV10 single points, 7 runs (12 atoms): 49 to 400 s each on 16 vCPUs (AMD EPYC).", "r²SCAN+rVV10 band edges, 4 runs (6 to 12 atoms): 5 to 52 s each on 16 vCPUs (AMD EPYC, Intel Xeon).", "r²SCAN spin–orbit band edges, 2 runs (6 to 12 atoms): 21 to 48 s each on 16 vCPUs (AMD EPYC).", "HSE06 band edges, 2 runs (6 to 12 atoms): 17 to 31 s each on 16 vCPUs (AMD EPYC)."]}